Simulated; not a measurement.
{"formula": "K5H3F2", "space_group": "C2/m", "property": "effective masses", "method": {"name": "r²SCAN without spin–orbit coupling or phonons, as the bare bands' conductivity masses, averaged over each edge's carriers at 300 K", "program": "The DFT code and BoltzTraP2 26.3.1", "known_error": "In our tests against HSE06 with spin–orbit coupling, r²SCAN's mean masses were 8% off for the electrons of 12 semiconductors and 13% off for the holes of nine, which were mostly too light."}, "notes": ["A carrier's mass is the harmonic mean over directions.", "The distance to the next band is the least at one k-point, among the states within 0.1 eV of the edge.", "Coordinates of k are in the reciprocal axes of the conventional cell.", "The remaining notes are on the crystal's structure and ground state.", "The gap in r²SCAN is typically 20 to 30% too narrow, by our tests."], "values": {"electron_mass_mₑ": 1.0, "electron_masses_by_direction_mₑ": {"along b": 0.72, "at 3° from c": 0.83, "at 3° from the normal to the bc plane": 3.1}, "electron_density_of_states_mass_mₑ": 1.2, "effective_density_of_conduction_states_at_300_K_per_cm3": 3.3e+19, "conduction_bottom_at": "zone-boundary point k = (1, 0, 0)", "distance_to_the_next_conduction_band_eV": 0.54, "hole_mass_mₑ": 2.6, "hole_masses_by_direction_mₑ": {"at 11° from a": 2.0, "along b": 2.3, "at 11° from the normal to the ab plane": 4.6}, "hole_density_of_states_mass_mₑ": 5.7, "effective_density_of_valence_states_at_300_K_per_cm3": 3.4e+20, "valence_top_at": "zone-boundary point k = (0, 0, 0.5)", "distance_to_the_next_valence_band_eV": 0.08}, "structure": {"cell": {"a": 12.867, "b": 3.885, "c": 9.518, "beta": 119.45}, "sites": [["K", "2a", 0, 0, 0], ["K", "4i", 0.1982, 0, 0.8116], ["K", "4i", 0.4032, 0, 0.6072], ["H", "2c", 0, 0, 0.5], ["H", "4i", 0.2015, 0, 0.2951], ["F", "4i", 0.4007, 0, 0.0972]], "relaxed_in": "r²SCAN", "starting_structure": "a calculated one from the Alexandria database"}, "ground_state": {"method": "r²SCAN", "program": "dft", "energy_above_hull_meV_per_atom": 6, "magnetic_order": "none"}, "run_times": {"this_property": ["r²SCAN single point with band energies (10 atoms, 48 k-points, bands at 85 k-points): 25 s on 4 vCPUs (Intel Xeon).", "r²SCAN single point with band energies, 4 runs (10 atoms, 48 k-points): from 7 s (bands at 296 k-points) to 11 s (bands at 261 k-points) on 16 vCPUs, summing to 35 s.", "BoltzTraP2, band interpolation and Boltzmann transport (10 atoms, 5 bands, 602 irreducible k-points): 10 s on 4 vCPUs (AMD EPYC).", "Together these used 12 vCPU-minutes."]}}